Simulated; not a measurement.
{"formula": "Si3P4", "space_group": "P-43m", "property": "point defect", "of": {"defect": "As on Si's site"}, "method": {"name": "r²SCAN supercell at one k-point, searched from several starting structures in PBEsol, corrected for its size, and set against HSE06's band edges", "program": "VASP 6.6.1, with our DFT code for the band edges and the permittivity, and pydefect 0.10.1 for the correction"}, "notes": ["Charges from +1 to −1 were calculated, in a supercell of 56 atoms whose images lie 10.2 Å apart. There, at one mean-value k-point, away from Γ, VASP relaxed ten defect structures with PBEsol, and then, with r²SCAN, the best at each charge that the defect held. A relaxation stops, often at its first step in the second functional, once it is predicted to gain under 4 meV more in the first or 8 meV in the second, and that gain is counted. One that runs out of steps may have up to 50 meV left. The size correction (after Kumagai and Oba) uses a static permittivity of 13.1.", "Only the nearest neighbours are listed, so longer bonds may be left out."], "caution": "Some of these results are doubtful; see the notes after them.", "values": {"host_band_gap_eV": 1.02, "stable_charges": [1, 0], "further_charges_may_be_stable": true, "transition_levels": [{"charges": "+1/0", "above_valence_band_eV": 0.97, "below_conduction_band_eV": 0.04, "kind": "shallow donor"}], "formation_energy_with_fermi_level_at_valence_band_top_eV": {"+1": 0.37, "0": 1.34}, "formation_energy_with_fermi_level_in_mid_gap_eV": 0.88, "growth_for_these_energies": {"favours_the_defect": "most", "chemical_potentials_from_elements_at_0_K_eV": {"As": -0.04, "Si": -0.25}, "in_equilibrium_with": ["the phases into which the crystal would decompose, in its place", "solid SiP from the Materials Project", "solid SiP₂ from the Materials Project", "solid SiAs₂ from the Materials Project"]}}, "structure": {"cell": {"a": 5.083}, "sites": [["Si", "3c", 0, 0.5, 0.5], ["P", "4e", 0.2274, 0.2274, 0.2274]], "relaxed_in": "r²SCAN", "starting_structure": "a calculated one from the Alexandria database"}, "ground_state": {"method": "r²SCAN", "program": "our DFT code", "energy_above_hull_meV_per_atom": 31, "magnetic_order": "none"}, "notes_on_the_results": {"notes": ["Aligned by the mean electrostatic potential, HSE06's valence-band top lies 0.31 eV below r²SCAN's, and its conduction-band bottom 0.08 eV above r²SCAN's, whose gap is 0.63 eV with the supercell's settings. Unless it is said below, a deep level stays put while those edges move, so its depth changes by that edge's shift.", "The level (+1/0) is shallow: no deeper state of its electron was found by a search that began in PBEsol, and a hydrogen-like model with a calculated band mass of 0.54 free-electron masses binds it by roughly 0.043 eV.", "At a charge of +1, it has 4 P at 2.35 to 2.43 Å, where Si had 4 P at 2.27 Å.", "These energies put the crystal 31 meV per atom above its competing phases of other formulas, so it is taken as level with them, which narrows the chemical potentials' range or fixes them.", "At a charge of −1 the extra electrons spread widely from each of the search's usual starting structures that settled in PBEsol, whose conduction band lies too low. So four distorted starting structures were relaxed again at a k-point where that band lies 0.56 eV higher. The lowest structure that kept those electrons localised wasn't the best at that charge back at the usual k-point. A DX centre isn't ruled out.", "These further numbers aren't settled. A state at a charge of −1 isn't counted, since a carrier is too loosely held for this method to be trusted on its energy. If it is counted, then by r²SCAN's own states, at +1 and −1, (+1/−1) lies 0.04 eV below the conduction-band bottom. A carrier in a wide orbital is counted from its band edge there, and moves with it from r²SCAN to HSE06. The energy of so spread an electron depends on the cell. At its one k-point, the perfect crystal's lowest empty level lies 0.31 eV above the conduction-band bottom.", "The remaining notes are on the crystal's structure and ground state.", "At its size, the gap in r²SCAN is typically 20 to 40% too narrow, by our tests, and can be under half the real one."], "on_the_method": {"known_error": "Twenty donors' levels were 0.15 eV from measured ones on average, but the seven deeper than 0.1 eV were 0.4 off and the worst 1.4; formation energies were 0.5 eV off for Schottky and Frenkel pairs, nearly all in halides, and a like calculation of neutral oxygen vacancies was 0.8 eV off."}}, "run_times": {"this_property": ["Our DFT code, r²SCAN single point (7 atoms, 5×5×5 k-mesh): 3 s on 4 vCPUs (Intel Xeon 6975P-C).", "Our DFT code, HSE06 single point with band energies (7 atoms, 108 k-points, bands at 2 k-points): 15 s on 16 vCPUs (AMD EPYC).", "Our DFT code, r²SCAN single point with band energies (7 atoms, 128 k-points, bands at 4 k-points): 4 s on 4 vCPUs (AMD EPYC).", "Our DFT code, r²SCAN DFPT Γ-point phonons, permittivity and Born charges with their ground state (7 atoms, 500 k-points, 14×14×14 k-mesh for the density and further k-points of its own for the field's response): 45 s on 16 vCPUs (AMD EPYC).", "pydefect, finite-size charge corrections, 11 runs: 2 s each on 4 vCPUs (AMD EPYC), summing to 22 s.", "Its runs, timed or not, include those on the perfect crystal, and any on an element, but not those behind its hull of competing phases."]}}